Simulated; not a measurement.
{"material": "amorphous SiO₂/largely crystalline HfO₂ with an oxide layer of 50% Po and 50% Th", "family": "dipole layers between amorphous silica and largely crystalline hafnia", "design": {"dopant": "Th", "codopant": "Po", "share": 50}, "added_cations_1e14_per_cm2": {"Po": 3.63, "Th": 3.63}, "method": "Learned potentials made this structure. NEP89 quenched the two films, and PET-MAD relaxed them, and then, with every mass set to 25 u, melted the middle of the stack at 5000 K, held it at 3200 K for 4.5 ps, cooled it to 1400 K in 9 ps and then to 100 K, and relaxed it. r²SCAN at 500 eV (PAW, Γ point, dipole correction) then relaxed it for up to 12 steps, towards 0.12 eV/Å. Atoms tagged 0 stayed where the potentials put them, and those tagged 2 moved as one body. The undoped stacks' and crystalline oxides' values were calculated beforehand in the DFT code, with the same PAW files. A threshold shift is the vacuum step of a blank, which is the same stack with a layer of HfO₂, less this stack's.", "check_against_measurements": "This method missed its check: for six elements, differences between mean shifts were 0.32 V off, where 0.25 was allowed and predicting no change gives 0.44. That supports a large change's direction, and not its size. The other quantities are unchecked. No measured shift was compared for Po. No measured shift was compared for Th.", "limits": "There is no silicon channel, gate metal or fixed charge, and the layer was put at the interface by hand. The potentials have no explicit long-range electrostatics. PET-MAD's energies favour large dipoles more than r²SCAN's do, so it probably exaggerates differences between layers. The slab's free faces can set its gap. The melt's height is fixed by an assumed volume for each oxide, which the added thickness mostly repeats.", "note": "This is one small glass. Its step scatters from glass to glass by 0.6 to 1.2 V, depending on the layer, so only the mean of many is a prediction. A state's shares are as the DFT code divides it among the atoms, and another division would give other shares.", "zero_of_the_shifts": "The blank only adds HfO₂ to HfO₂, which should shift nothing, yet its vacuum step lies 0.26 ± 0.05 V from that of the stack with no layer, for an unknown cause. So the zero of these shifts is unsure by about that much, and those from the blank were mostly more negative than the measured ones.", "threshold_shift_of_all_cells_V": {"mean": -0.834, "standard_error": 0.07, "cells": 127, "mean_from_the_stack_with_no_layer": -0.569}, "r2SCAN": {"vacuum_step_hafnia_less_silica_eV": -1.453, "slab_gap_eV": 3.263, "highest_filled_state_shares": {"O": 0.92, "Si": 0.0, "Hf": 0.04, "Th": 0.01, "Po": 0.04}, "lowest_empty_state_shares": {"O": 0.47, "Si": 0.01, "Hf": 0.04, "Th": 0.02, "Po": 0.46}, "threshold_shift_V": 0.177, "largest_force_left_eV_per_angstrom": 0.679, "dopants": {"Po": {"effective_coordination_number": 4.61, "oxygen_bond_angstrom": 2.159, "share_of_its_oxygens_on_Si": 0.16, "share_of_its_oxygens_on_Hf": 0.58}, "Th": {"effective_coordination_number": 5.75, "oxygen_bond_angstrom": 2.336, "share_of_its_oxygens_on_Si": 0.43, "share_of_its_oxygens_on_Hf": 0.38}}, "Si_O_Si_bridges": 43, "oxygens_on_one_Si": 10, "O_O_bonds": 0}, "structure_from_the_learned_potentials": {"cell_angstrom": [10.5, 10.5, 30.0], "elements": "O O O O O O Si O Si Si Si O O O O O Si Si Si O O O O O O Si Si Si O O O Si O O O O Si O O O O Si O O O O Si Si O O Si Si O O Si O O O O O Si Si Si Si O O O Si O O O Si O O Hf O O Hf Hf Hf O O O Hf O O O O Hf O O O Hf O O Hf O O O O Hf O Hf O O Hf O O O O O O Hf Hf Hf O Hf Hf O O O Hf Hf O Hf O O O Hf O Hf O O O O O O O O Hf Hf O O Hf O O O O Th O O O O Po Po Th O Po O O O O Th O Th O O Po", "tags": "010001100100101110101101100111011110100001101111011100001100000110101010222211121121122122122121222111221222211122111111122211121211212121222211111111111111111111111111", "positions_angstrom": [[2.609, 7.785, 8.446], [6.593, 6.725, 12.422], [5.663, 5.964, 8.663], [4.306, 8.141, 6.498], [8.296, 1.01, 6.335], [7.213, 10.347, 10.27], [8.308, 0.505, 11.264], [8.242, 5.737, 7.658], [5.286, 4.387, 8.597], [8.842, 3.587, 11.627], [10.488, 8.053, 6.612], [6.395, 3.799, 7.588], [3.509, 3.877, 12.518], [2.153, 3.563, 5.878], [9.227, 4.036, 13.16], [1.339, 9.753, 9.513], [2.917, 7.347, 11.486], [8.825, 5.439, 6.172], [1.294, 8.163, 9.279], [3.838, 4.085, 7.935], [2.779, 3.645, 15.282], [9.358, 8.473, 14.404], [0.274, 1.742, 6.168], [4.806, 0.563, 10.686], [6.378, 8.876, 15.44], [6.728, 1.001, 6.665], [0.624, 3.317, 6.412], [1.755, 0.702, 13.485], [7.713, 6.991, 9.944], [9.849, 0.312, 10.829], [6.477, 1.127, 8.293], [5.827, 0.179, 9.467], [8.142, 2.102, 11.566], [2.656, 0.311, 12.194], [2.978, 7.306, 13.095], [6.797, 8.0, 7.682], [0.88, 3.382, 9.573], [1.538, 8.068, 6.094], [9.853, 0.628, 8.363], [2.889, 5.972, 6.423], [6.051, 10.086, 6.241], [9.312, 9.982, 13.788], [1.268, 1.813, 9.676], [4.785, 4.361, 5.518], [2.495, 0.217, 14.841], [2.161, 4.138, 10.206], [2.339, 3.711, 13.672], [0.353, 0.501, 9.608], [9.567, 6.902, 5.874], [10.089, 3.638, 10.538], [4.044, 10.092, 11.769], [7.784, 6.288, 11.411], [9.976, 4.324, 5.842], [4.895, 9.647, 8.563], [7.15, 6.618, 8.476], [6.222, 2.207, 5.681], [1.446, 7.426, 10.728], [9.198, 6.625, 12.157], [7.487, 4.775, 5.409], [0.604, 3.731, 7.967], [3.409, 4.463, 6.401], [5.507, 8.925, 7.244], [6.265, 3.812, 5.967], [3.577, 4.425, 10.955], [8.648, 0.4, 14.971], [0.049, 7.833, 8.264], [7.748, 4.675, 11.106], [2.859, 7.511, 6.863], [3.729, 6.034, 10.978], [9.984, 9.557, 6.263], [3.762, 8.671, 11.03], [9.77, 0.587, 6.756], [8.861, 3.669, 22.577], [1.868, 8.92, 22.584], [7.111, 10.333, 23.062], [3.611, 1.274, 24.591], [8.358, 7.184, 17.969], [3.708, 0.797, 19.17], [1.854, 3.548, 20.432], [5.363, 2.421, 24.165], [2.002, 9.986, 18.908], [7.051, 4.873, 20.835], [3.616, 8.965, 24.542], [1.563, 3.657, 16.944], [0.022, 2.428, 16.934], [1.864, 6.198, 22.774], [7.114, 6.524, 24.586], [8.696, 2.188, 18.852], [7.113, 5.083, 23.061], [1.864, 3.67, 22.58], [0.003, 10.233, 16.844], [5.366, 3.667, 22.578], [3.612, 10.333, 23.065], [5.348, 2.1, 18.817], [8.863, 8.918, 22.58], [7.063, 6.048, 19.119], [0.114, 6.524, 24.588], [5.362, 0.946, 22.776], [7.113, 1.275, 24.587], [0.197, 4.784, 20.983], [10.376, 6.381, 18.18], [2.033, 4.76, 18.665], [8.862, 2.421, 24.162], [3.614, 3.716, 24.536], [5.257, 5.599, 15.394], [1.865, 7.669, 24.166], [1.863, 0.948, 22.776], [0.112, 1.276, 24.589], [3.615, 6.522, 24.587], [2.068, 2.228, 18.534], [7.241, 7.543, 20.491], [3.582, 4.894, 20.882], [0.113, 10.334, 23.065], [3.613, 5.083, 23.06], [8.888, 8.798, 20.497], [7.083, 2.372, 20.701], [5.338, 3.432, 20.43], [3.604, 6.194, 19.275], [0.019, 7.653, 16.658], [0.176, 2.389, 20.436], [10.462, 7.602, 19.915], [5.364, 7.67, 24.162], [1.863, 2.42, 24.164], [0.112, 8.966, 24.54], [5.375, 8.684, 20.459], [3.629, 10.084, 20.891], [6.137, 2.53, 15.157], [8.863, 0.945, 22.774], [1.753, 8.692, 20.408], [5.361, 8.918, 22.577], [7.045, 0.911, 19.27], [7.114, 10.089, 20.959], [5.364, 6.195, 22.772], [3.683, 0.248, 17.151], [7.111, 8.966, 24.537], [0.302, 10.495, 13.431], [7.113, 3.717, 24.538], [8.578, 9.93, 18.869], [0.11, 3.717, 24.535], [0.113, 5.085, 23.062], [8.864, 7.67, 24.165], [8.864, 6.197, 22.774], [0.115, 9.928, 20.972], [8.94, 3.599, 20.443], [8.956, 5.035, 19.021], [5.433, 10.072, 19.045], [4.9, 9.715, 13.121], [5.243, 4.811, 18.826], [10.044, 5.991, 14.007], [7.195, 4.106, 17.03], [4.903, 3.885, 10.13], [7.247, 0.832, 17.09], [1.358, 4.992, 13.567], [5.251, 3.914, 16.486], [4.788, 10.388, 15.359], [8.477, 9.08, 16.602], [8.239, 10.1, 12.595], [0.05, 1.149, 18.609], [3.566, 2.343, 20.619], [0.29, 5.096, 16.54], [5.307, 7.275, 18.897], [1.55, 2.316, 13.423], [1.896, 9.098, 16.715], [2.079, 7.358, 18.482], [5.126, 7.334, 13.943], [3.825, 8.548, 15.549], [3.513, 7.58, 20.701], [8.076, 2.305, 15.958]]}, "structure_after_r2SCAN": {"cell_angstrom": [10.5, 10.5, 30.0], "elements": "O O O O O O Si O Si Si Si O O O O O Si Si Si O O O O O O Si Si Si O O O Si O O O O Si O O O O Si O O O O Si Si O O Si Si O O Si O O O O O Si Si Si Si O O O Si O O O Si O O Hf O O Hf Hf Hf O O O Hf O O O O Hf O O O Hf O O Hf O O O O Hf O Hf O O Hf O O O O O O Hf Hf Hf O Hf Hf O O O Hf Hf O Hf O O O Hf O Hf O O O O O O O O Hf Hf O O Hf O O O O Th O O O O Po Po Th O Po O O O O Th O Th O O Po", "tags": "010001100100101110101101100111011110100001101111011100001100000110101010222211121121122122122121222111221222211122111111122211121211212121222211111111111111111111111111", "positions_angstrom": [[2.609, 7.785, 8.446], [6.659, 6.642, 12.372], [5.663, 5.964, 8.663], [4.306, 8.141, 6.498], [8.296, 1.01, 6.335], [7.291, 10.272, 10.144], [8.327, 0.498, 11.148], [8.242, 5.737, 7.658], [5.286, 4.387, 8.597], [8.857, 3.521, 11.584], [10.488, 8.053, 6.612], [6.395, 3.799, 7.588], [3.56, 3.507, 12.382], [2.153, 3.563, 5.878], [9.263, 3.91, 13.119], [1.34, 9.729, 9.533], [2.76, 7.281, 11.541], [8.825, 5.439, 6.172], [1.286, 8.15, 9.26], [3.838, 4.085, 7.935], [2.833, 3.308, 15.06], [9.311, 8.39, 14.217], [0.274, 1.742, 6.168], [4.882, 0.467, 10.677], [6.475, 8.716, 15.133], [6.728, 1.001, 6.665], [0.624, 3.317, 6.412], [1.774, 0.502, 13.27], [7.747, 6.985, 9.929], [9.902, 0.417, 10.809], [6.477, 1.127, 8.293], [5.876, 0.138, 9.433], [8.082, 2.071, 11.47], [2.676, 0.194, 11.972], [2.643, 7.423, 13.142], [6.797, 8.0, 7.682], [0.915, 3.364, 9.549], [1.538, 8.068, 6.094], [9.853, 0.628, 8.363], [2.889, 5.972, 6.423], [6.051, 10.086, 6.241], [9.357, 9.875, 13.574], [1.359, 1.802, 9.599], [4.785, 4.361, 5.518], [2.548, 0.013, 14.588], [2.18, 4.174, 10.163], [2.352, 3.431, 13.477], [0.4, 0.517, 9.573], [9.567, 6.902, 5.874], [10.126, 3.552, 10.519], [4.064, 9.949, 11.647], [7.873, 6.23, 11.368], [9.976, 4.324, 5.842], [4.895, 9.647, 8.563], [7.15, 6.618, 8.476], [6.222, 2.207, 5.681], [1.383, 7.331, 10.668], [9.279, 6.526, 12.113], [7.487, 4.775, 5.409], [0.604, 3.731, 7.967], [3.409, 4.463, 6.401], [5.507, 8.925, 7.244], [6.265, 3.812, 5.967], [3.586, 4.331, 10.961], [8.818, 0.402, 14.74], [0.049, 7.833, 8.264], [7.798, 4.629, 11.035], [2.859, 7.511, 6.863], [3.685, 5.928, 11.332], [9.984, 9.557, 6.263], [3.766, 8.475, 11.01], [9.77, 0.587, 6.756], [8.913, 3.351, 22.121], [1.92, 8.602, 22.128], [7.163, 10.016, 22.606], [3.663, 0.956, 24.135], [8.486, 6.826, 17.412], [3.755, 0.532, 18.791], [1.866, 3.237, 20.014], [5.415, 2.103, 23.709], [2.038, 9.737, 18.469], [7.09, 4.558, 20.288], [3.669, 8.648, 24.086], [1.534, 3.24, 16.606], [0.13, 1.893, 16.522], [1.916, 5.88, 22.318], [7.166, 6.207, 24.13], [8.732, 1.904, 18.385], [7.165, 4.766, 22.605], [1.916, 3.353, 22.124], [0.026, 9.787, 16.612], [5.418, 3.349, 22.122], [3.664, 10.015, 22.609], [5.414, 1.806, 18.442], [8.915, 8.6, 22.124], [7.163, 5.621, 18.489], [0.167, 6.207, 24.132], [5.414, 0.629, 22.32], [7.166, 0.958, 24.131], [0.248, 4.478, 20.552], [10.573, 6.011, 17.72], [1.834, 4.555, 18.233], [8.914, 2.104, 23.706], [3.666, 3.398, 24.08], [5.124, 5.416, 15.157], [1.917, 7.352, 23.71], [1.916, 0.63, 22.32], [0.165, 0.958, 24.133], [3.667, 6.205, 24.131], [2.121, 1.976, 18.214], [7.351, 7.195, 19.903], [3.586, 4.588, 20.417], [0.165, 10.017, 22.609], [3.666, 4.766, 22.604], [8.952, 8.427, 20.069], [7.136, 2.053, 20.326], [5.368, 3.138, 20.004], [3.65, 5.916, 18.833], [0.281, 7.144, 16.039], [0.194, 2.059, 20.056], [10.545, 7.31, 19.421], [5.416, 7.352, 23.706], [1.915, 2.103, 23.708], [0.164, 8.648, 24.084], [5.493, 8.325, 19.993], [3.657, 9.755, 20.446], [6.384, 2.43, 14.848], [8.915, 0.627, 22.318], [1.85, 8.414, 19.96], [5.414, 8.601, 22.121], [7.087, 0.62, 18.902], [7.165, 9.73, 20.526], [5.416, 5.878, 22.316], [3.761, 0.105, 16.8], [7.163, 8.649, 24.081], [0.385, 10.187, 13.186], [7.165, 3.4, 24.082], [8.675, 9.666, 18.51], [0.162, 3.4, 24.079], [0.165, 4.768, 22.606], [8.916, 7.352, 23.709], [8.916, 5.879, 22.318], [0.186, 9.633, 20.496], [8.997, 3.285, 19.998], [9.113, 4.739, 18.603], [5.491, 9.752, 18.622], [4.906, 9.563, 12.992], [5.138, 4.482, 18.37], [10.236, 5.878, 13.958], [7.168, 4.171, 16.869], [4.927, 3.9, 10.126], [7.223, 0.583, 16.737], [1.493, 4.774, 13.348], [5.316, 3.698, 16.158], [4.975, 10.223, 15.148], [8.471, 8.82, 16.283], [8.25, 10.037, 12.436], [0.076, 0.71, 18.302], [3.624, 2.043, 20.253], [0.178, 4.6, 16.104], [5.379, 6.931, 18.425], [1.452, 2.097, 13.246], [1.98, 8.813, 16.252], [2.172, 7.121, 18.034], [5.031, 7.154, 13.702], [4.027, 8.376, 15.398], [3.606, 7.269, 20.262], [8.234, 2.134, 15.798]]}, "run_times": ["melt and quench of 2 cells with the learned potential PET-MAD, 64 runs (168 atoms): 4,283 to 6,099 s each on 4 vCPUs (AMD EPYC).", "r²SCAN relaxation, 128 runs (168 atoms): 510 to 3,477 s each on 16 vCPUs (AMD EPYC, Intel Xeon).", "HSE06 single point, 4 runs (168 atoms): 760 to 1,526 s each on 16 vCPUs (AMD EPYC, Intel Xeon)."]}